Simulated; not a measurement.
{"formula": "GaHf4S8", "space_group": "F-43m", "property": "orbital make-up of the electronic states", "method": {"name": "r²SCAN, with Löwdin's projections of the states", "program": "our DFT code", "known_error": "In our tests on 61 crystals, our DFT code and VASP agreed within 0.05 eV on a centre and 1 point on a share nine times in ten, but another choice of orbitals often changes a share by 10 to 60% of itself, and typically moves a centre by 0.1 eV, or by 0.3 for an early metal's d and 0.7 for a metal's p."}, "notes": ["Our DFT code projects the states on free atoms' orbitals, made orthogonal by Löwdin's method, and our own script averages over energy, so counts and shares are approximate.", "A shell's centre is the mean energy of the middle 80% of its filled states, over all its element's atoms, and its marks are the means around their 10% and 90% points. Its count includes its share of the bonds, so a formally empty shell has one too.", "Energies are from the Fermi level, and states are counted down to −17 eV. A shell may have gaps between its marks, so its centre is a mean and needn't be a level. Weight in a distant band can pull a mark far out, and the centre too.", "Densities of states are of both spins, and are converged to about 5%, except beside narrow peaks and in dips. Those at the Fermi level are averaged over about 0.1 eV, so beside a steep edge they take in its tail.", "The rest of the states lies in shells that aren't named, such as most elements' outer s, or in no orbital, as between the atoms. Most metals' empty p shells aren't projected on, so their neighbours' counts and shares take in part of that weight.", "These states are calculated without spin–orbit coupling, which would split Hf 5d."], "caution": "The crystal's structure or ground state is in some doubt; see the notes after the results.", "values": {"filled_shells": {"Ga 4s": {"electrons_per_atom": 1.3, "centre_eV": -7.18, "lower_mark_eV": -15.1, "upper_mark_eV": -0.4}, "Ga 4p": {"electrons_per_atom": 1.5, "centre_eV": null, "lower_mark_eV": null, "upper_mark_eV": -3.6}, "Hf 5d": {"electrons_per_atom": 2.8, "centre_eV": null, "lower_mark_eV": null, "upper_mark_eV": -0.5}, "S 3p": {"electrons_per_atom": 4.6, "centre_eV": -4.62, "lower_mark_eV": -6.5, "upper_mark_eV": -3.0}}, "states_at_the_fermi_level_per_eV_per_atom": 0.41, "mean_states_per_eV_per_atom_in_ranges_from_the_fermi_level": {"−1.5 to 0 eV": 0.15, "−0.3 to 0 eV": 0.33, "0 to 0.3 eV": 0.5, "0 to 1.5 eV": 0.53}, "shares_at_the_fermi_level_percent": {"Hf 5d": 74, "S 3p": 13, "Ga 4s": 4, "Ga 4p": 2, "the rest": 7}, "states_at_the_fermi_level_per_eV_per_atom_of_its_element": {"Ga 4s": 0.19, "Ga 4p": 0.11, "Hf 5d": 0.99, "S 3p": 0.087}}, "structure": {"cell": {"a": 10.405}, "sites": [["Ga", "4a", 0, 0, 0], ["Hf", "16e", 0.3803, 0.3803, 0.3803], ["S", "16e", 0.1309, 0.1309, 0.1309], ["S", "16e", 0.6228, 0.6228, 0.6228]], "relaxed_in": "r²SCAN", "starting_structure": "a calculated one from the Alexandria database"}, "ground_state": {"method": "r²SCAN", "program": "our DFT code", "energy_above_hull_meV_per_atom": 85, "magnetic_order": "none"}, "notes_on_the_results": {"notes": ["Part of Ga 4p lies far down, among the s bands, which pull its lower mark down to −14.9 eV, and can pull its centre too, which comes out at −8.30 eV, so neither is given as a value.", "Part of Hf 5d lies far down, among the s bands, which pull its lower mark down to −12.5 eV, and can pull its centre too, which comes out at −4.97 eV, so neither is given as a value.", "Within 1.5 eV of the Fermi level the density of states, per eV and atom and averaged over about 0.1 eV, is highest (0.65) at +1.30 eV. Within 1.5 eV of the Fermi level it is lowest (0.020) at the lower end of that range.", "The remaining notes are on the crystal's structure and ground state.", "Another structure of this formula, one from Alexandria in space group R-3m, lies 28 meV per atom below the crystal."]}, "run_times": {"this_property": ["Our DFT code, r²SCAN single point with density of states (13 atoms, 6×6×6 k-mesh, 11×11×11 k-mesh for the density of states): 29 s on 16 vCPUs (Intel Xeon)."]}}